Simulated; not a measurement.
{"formula": "Ac2O2(SO4)", "space_group": "C2/c", "property": "electric field gradients and quadrupole couplings", "method": {"name": "r²SCAN", "program": "dft", "known_error": "In our tests on 74 crystals, 83 quadrupole couplings of various elements lay typically 10% from the measured ones, and within 25% four times in five, though small ones can be far off."}, "notes": ["The gradients are for atoms at rest. Vzz is the tensor's principal value of largest size. A coupling is the size of eQVzz/h, for the isotope's tabulated quadrupole moment Q (Stone, IAEA, INDC(NDS)-0833, 2021). A site's number counts its element's sites in the structure's order.", "We haven't compared a gradient at Ac with measurement, so the known error doesn't cover it.", "The values leave out spin–orbit coupling.", "The remaining notes are on the crystal's structure and ground state.", "The gap in r²SCAN is typically 20 to 30% too narrow, by our tests."], "structure": {"cell": {"a": 14.993, "b": 4.381, "c": 8.618, "beta": 106.73}, "sites": [["Ac", "8f", 0.1651, 0.0054, 0.0827], ["S", "4e", 0, 0.4416, 0.25], ["O", "8f", 0.0011, 0.243, 0.3906], ["O", "8f", 0.0853, 0.3699, 0.7908], ["O", "8f", 0.248, 0.4899, 0.6239]], "relaxed_in": "r²SCAN", "starting_structure": "a guess, made by putting other elements into another crystal's structure, and relaxing or resizing it with learned potentials"}, "values": {"sites": {"Ac": {"Vzz_1e21_V_per_m2": -6.92, "asymmetry": 0.37}, "S": {"Vzz_1e21_V_per_m2": 0.73, "asymmetry": 0.36, "isotope": "33S", "quadrupole_coupling_size_MHz": 1.22, "highest_NQR_line_MHz": 0.622}, "O1": {"Vzz_1e21_V_per_m2": 13.4, "asymmetry": 0.19, "Vzz_axis": "towards a neighbouring S", "isotope": "17O", "quadrupole_coupling_size_MHz": 8.32, "highest_NQR_line_MHz": 2.48}, "O2": {"Vzz_1e21_V_per_m2": 13.2, "asymmetry": 0.03, "Vzz_axis": "towards a neighbouring S", "isotope": "17O", "quadrupole_coupling_size_MHz": 8.19, "highest_NQR_line_MHz": 2.46}, "O3": {"Vzz_1e21_V_per_m2": 0.95, "asymmetry": 0.48, "Vzz_axis": "at 82° to its shortest bond (to Ac)", "isotope": "17O", "quadrupole_coupling_size_MHz": 0.587, "highest_NQR_line_MHz": 0.169}}}, "ground_state": {"method": "r²SCAN", "program": "dft", "energy_above_hull_meV_per_atom": 0, "magnetic_order": "none"}, "notes_on_the_results": {"notes": ["By Löwdin's projections, O1's p orbital along the axis of Vzz holds 1.43 electrons, and the two across it 1.77 each on average; O2's p orbital along the axis of Vzz holds 1.43 electrons, and the two across it 1.76 each on average; O3's p orbital along the axis of Vzz holds 1.62 electrons, and the two across it 1.62 each on average. These counts move charge from anions to cations, so they compare only between sites with like neighbours, and to about 0.03 electron. In our tests such counts followed large changes of a gradient, but not always those of about 10%."]}, "run_times": {"this_property": ["r²SCAN single point with electric field gradients (18 atoms, 144 k-points): 10 s on 16 vCPUs (Intel Xeon).", "r²SCAN single point (18 atoms, 144 k-points): 21 s on 16 vCPUs (Intel Xeon).", "Together these used 8.3 vCPU-minutes."]}}